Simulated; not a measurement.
{"formula": "Mg2Ge", "space_group": "Fm-3m", "property": "the elastic constants, and the bulk, shear and Young's moduli", "method": {"name": "small strains, starting from the crystal as relaxed in r²SCAN", "program": "VASP 6.6.1", "run_in": "r²SCAN", "as_run": ["VASP strained the relaxed crystal, in r²SCAN."], "in_general": "The cell is strained slightly along each independent direction, its atoms are relaxed, and the elastic constants are read from the stresses, in the ground state's own method and magnetic order. The moduli are Hill's means for a dense polycrystal at 0 K. They say how a perfect crystal gives at first, and nothing of when it yields or breaks. Our DFT code, VASP or ABINIT gives the forces and stresses, and our own scripts fit the constants to them. Outside our DFT code they also relax the atoms, and they correct VASP's stress for its cutoff."}, "notes": ["VASP strained the relaxed crystal, in r²SCAN."], "values": {"bulk_modulus_in_GPa": 57, "shear_modulus_in_GPa": 50, "Young's_modulus_in_GPa": 116}, "structure": {"cell": {"a": 6.354}, "sites": [["Mg", "8c", 0.25, 0.25, 0.25], ["Ge", "4a", 0, 0, 0]], "relaxed_in": "r²SCAN", "starting_structure": "a measured one from the Crystallography Open Database"}, "notes_on_the_results": {"notes": ["Elastic constants in GPa (atoms relaxed under strains of about 1%): C₁₁ = 126, C₁₂ = 22.1, C₄₄ = 49.3.", "A polycrystal, by Hill's mean: bulk modulus 56.6 GPa, shear modulus 50.3 GPa, Young's modulus 116 GPa, Poisson's ratio 0.16."]}, "run_times": {"this_calculation": ["The learned potential PET-OMat, finite-difference Hessian to precondition DFT's relaxation, 2 runs (3 atoms): 8 s each on 4 vCPUs (AMD EPYC).", "VASP, r²SCAN relaxation in a fixed cell for the elastic constants, 2 runs (3 atoms, 9×9×9 k-mesh, 2 steps): 48 to 68 s each on 16 vCPUs.", "Together these used 32 vCPU-minutes."]}}